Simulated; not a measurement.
{"formula": "C5H2AgN5", "space_group": "Pna2_1", "property": "refractive index and optical absorption", "method": {"name": "r²SCAN+rVV10 by independent particles, moved to HSE06's gap, without excitons, local fields, phonons or spin–orbit coupling", "program": "dft", "known_error": "In our tests on 54 crystals with direct gaps over 1.2 eV, it missed the refractive index measured below the gap by 3% on average, while Abbe numbers were about a quarter too high, and absorption near the edge was often only half the measured."}, "notes": ["Local fields, which are strong in a molecule or a molecular ion, would lower the index most along its bonds, and can halve the birefringence.", "The onsets share the error of HSE06's gap. In our tests on 80 compounds of Cu or Ag, HSE06 missed the measured gap by 0.35 eV on average, and was usually too narrow.", "Coordinates of k are in the reciprocal axes of the conventional cell.", "The remaining notes are on the crystal's structure and ground state.", "The gap in r²SCAN+rVV10 is typically 20 to 30% too narrow, by our tests."], "structure": {"cell": {"a": 7.318, "b": 14.762, "c": 5.26}, "sites": [["Ag", "4a", 0.0394, 0.1926, 0], ["C", "4a", 0.1215, 0.4043, 0.1361], ["C", "4a", 0.1453, 0.966, 0.097], ["C", "4a", 0.1934, 0.8772, 0.0333], ["C", "4a", 0.2049, 0.351, 0.3228], ["C", "4a", 0.2171, 0.7319, 0.0305], ["N", "4a", 0.0502, 0.4462, 0.9784], ["N", "4a", 0.109, 0.041, 0.1383], ["N", "4a", 0.1446, 0.801, 0.1664], ["N", "4a", 0.1906, 0.2584, 0.3209], ["N", "4a", 0.21, 0.644, 0.1045], ["H", "4a", 0.1061, 0.624, 0.2192], ["H", "4a", 0.2555, 0.0982, 0.4691]], "relaxed_in": "r²SCAN+rVV10", "starting_structure": "a measured one from the Crystallography Open Database"}, "values": {"refractive_index_at_long_wavelengths": 2.02, "electronic_permittivity": 4.06, "refractive_index_at_589_nm": 2.13, "refractive_index_at_589_nm_by_polarisation": {"along a": 1.89, "along b": 2.29, "along c": 2.18}, "birefringence_at_long_wavelengths": 0.374, "birefringence_at_589_nm": 0.397, "abbe_number": 9.9, "onset_of_direct_absorption_at_1_per_μm_eV": 3.16, "onset_above_band_gap_eV": 0.0, "onset_of_direct_absorption_at_10_per_μm_eV": 3.17, "direct_absorption_at_589_nm_per_μm": 0, "efficiency_of_an_ideal_solar_cell_0.5_μm_thick_by_direct_absorption_percent": 3.1}, "ground_state": {"method": "r²SCAN+rVV10", "program": "dft", "energy_above_hull_meV_per_atom": 279, "magnetic_order": "none"}, "notes_on_the_results": {"notes": ["Every transition is moved up by 0.77 eV, which makes the least direct gap 3.16 eV, as in HSE06. That is also its band gap.", "The transition across r²SCAN+rVV10's least direct gap, at the zone-boundary point k = (0, 0.5, 0.5), is weak: its Kane energy 2|p|²/m is 0.63 eV, as a mean over polarisations (0.72 along a, 0.05 along b and 1.1 along c). Several states lie at each end, and the Kane energy is summed over those at one end. The first transition at that point whose mean Kane energy is 1 eV or more lies 0.45 eV higher. But absorption is strong just above that gap, so the transition across the least direct gap doesn't describe the edge.", "Some polarisation reaches 1 per μm at 3.16 eV, and at 3.25 eV all of them do, a spread of 0.09 eV. By axis, it is first reached at 3.16 eV along a, 3.25 eV along b and 3.16 eV along c.", "Up to 10 eV, the mean ε₂, smoothed by 0.1 eV, has peaks of 3.6 at 3.6 eV, 3.3 at 5.1 eV, 5.9 at 6.3 eV and 4.7 at 8.6 eV.", "Sunlight (AM1.5G) offers 1.2 mA/cm² above the band gap of 3.16 eV, of which a film 500 nm thick on a mirror, with no reflection at its front, absorbs 1.2. With only the radiative loss of a perfect absorber with that gap, a film's efficiency would be 3.1%."]}, "run_times": {"this_property": ["HSE06 single point with band energies (52 atoms, 30 k-points, bands at 6 k-points): 52 s on 32 vCPUs (AMD EPYC).", "r²SCAN+rVV10 single point with independent-particle optics (52 atoms, 36 k-points, 18-point k-mesh for the optics, 265 bands, k·p interpolation between the k-points): 44 s on 16 vCPUs (AMD EPYC).", "r²SCAN+rVV10 single point with independent-particle optics (52 atoms, 36 k-points, 1 k-point for the optics, 69 empty bands): 43 s on 16 vCPUs (AMD EPYC).", "Together these used 51 vCPU-minutes."]}}